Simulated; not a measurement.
{"formula": "AuZn3", "space_group": "Pmmn", "property": "Bader charges", "method": {"name": "r²SCAN, with Bader's analysis of the density", "program": "our DFT code", "known_error": "In our tests on over 100 crystals, our DFT code's and VASP's mean charges of an element differed by 0.01 e in the median, and by about 0.3 e at most, in perchlorates, where our DFT code's match a calculation with all the electrons."}, "notes": ["A Bader charge is not an oxidation state: in a salt it's usually smaller, and in an alloy it also counts how the atoms share the space.", "Our own script averages the atoms' charges, and gives any maximum of the density on a bond between two like atoms of a non-metal or metalloid to those atoms.", "Electrons between the atoms, as in an electride, count as an atom's unless the density has a maximum there.", "The values leave out spin–orbit coupling."], "caution": "The crystal's structure or ground state is in some doubt; see the notes after the results.", "structure": {"origin_choice": 2, "cell": {"a": 4.417, "b": 5.578, "c": 4.805}, "sites": [["Au", "2a", 0.25, 0.25, 0.1686], ["Zn", "2b", 0.25, 0.75, 0.1637], ["Zn", "4e", 0.25, 0.0028, 0.6651]], "relaxed_in": "r²SCAN", "starting_structure": "a calculated one from the Open Quantum Materials Database"}, "values": {"mean_charges_e": {"Au": -0.93, "Zn": 0.31}, "mean_basin_volumes_Å3": {"Au": 20.9, "Zn": 12.8}}, "ground_state": {"method": "r²SCAN", "program": "our DFT code", "energy_above_hull_meV_per_atom": 12, "magnetic_order": "none"}, "notes_on_the_results": {"notes": ["The remaining notes are on the crystal's structure and ground state.", "The crystal lies 12 meV per atom above another structure of this formula, a measured one (COD 1510324) in space group Pm-3n."]}, "run_times": {"this_property": ["Our DFT code, r²SCAN single point with Bader charges (8 atoms, 756 k-points): 29 s on 4 vCPUs (AMD EPYC)."]}}